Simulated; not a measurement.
{"formula": "NaLiB4O7", "space_group": "Fdd2", "property": "orbital make-up of the electronic states", "method": {"name": "r²SCAN, with Löwdin's projections of the states", "program": "our DFT code", "known_error": "In our tests on 61 crystals, our DFT code and VASP agreed within 0.05 eV on a centre and 1 point on a share nine times in ten, but another choice of orbitals often changes a share by 10 to 60% of itself, and typically moves a centre by 0.1 eV, or by 0.3 for an early metal's d and 0.7 for a metal's p."}, "notes": ["Our DFT code projects the states on free atoms' orbitals, made orthogonal by Löwdin's method, and our own script averages over energy, so counts and shares are approximate.", "A shell's centre is the mean energy of the middle 80% of its filled states, over all its element's atoms, and its marks are the means around their 10% and 90% points. Its count includes its share of the bonds, so a formally empty shell has one too.", "What a shell has below the lowest energy that is counted, as in the 2s bands of N, O and F, is left out, so its count can be short.", "Energies are from the valence-band top, and states are counted down to −12 eV. A shell may have gaps between its marks, so its centre is a mean and needn't be a level. Weight in a distant band can pull a mark far out, and the centre too.", "The shares of the highest filled and the lowest empty state are means over any states that are degenerate with them. Those within 0.3 eV can differ, since a flatter band nearby can outweigh that state.", "The remaining notes are on the crystal's structure and ground state.", "The gap in r²SCAN is typically 20 to 30% too narrow, by our tests."], "caution": "Some of these results are doubtful; see the notes after them.", "structure": {"cell": {"a": 13.223, "b": 14.228, "c": 10.164}, "sites": [["Na", "16b", 0.098, 0.2397, 0], ["Li", "16b", 0.0021, 0.3688, 0.753], ["B", "16b", 0.0349, 0.4235, 0.4691], ["B", "16b", 0.0445, 0.1204, 0.5681], ["B", "16b", 0.0873, 0.4741, 0.9506], ["B", "16b", 0.1226, 0.2939, 0.3366], ["O", "8a", 0, 0, 0.3668], ["O", "8a", 0, 0, 0.8852], ["O", "16b", 0.0394, 0.095, 0.0755], ["O", "16b", 0.0438, 0.3343, 0.3998], ["O", "16b", 0.0553, 0.3941, 0.0369], ["O", "16b", 0.0716, 0.2012, 0.6288], ["O", "16b", 0.1168, 0.0549, 0.5364], ["O", "16b", 0.1179, 0.2046, 0.2847]], "relaxed_in": "r²SCAN", "starting_structure": "a calculated one from the Materials Project"}, "values": {"filled_shells": {"B 2p": {"electrons_per_atom": 1.1, "centre_eV": -5.04, "lower_mark_eV": -7.4, "upper_mark_eV": -2.3}, "O 2p": {"electrons_per_atom": 4.9, "centre_eV": -3.0, "lower_mark_eV": -7.1, "upper_mark_eV": -0.6}}, "shares_within_0.3_eV_of_the_valence_band_top_percent": {"O 2p": 98, "B 2p": 1, "the rest": 1}, "shares_within_0.3_eV_of_the_conduction_band_bottom_percent": {"B 2p": 5, "O 2p": 4, "the rest": 91}, "shares_of_the_highest_filled_state_percent": {"O 2p": 98, "the rest": 1}, "shares_of_the_lowest_empty_state_percent": {"B 2p": 3, "O 2p": 2, "the rest": 95}}, "ground_state": {"method": "r²SCAN", "program": "our DFT code", "energy_above_hull_meV_per_atom": 0, "magnetic_order": "none"}, "notes_on_the_results": {"notes": ["The rest of the states lies in shells that aren't named, such as most elements' outer s, or in no orbital, as between the atoms. At the conduction-band bottom it is so large that the named shells are a poor description. Most metals' empty p shells aren't projected on, so their neighbours' counts and shares take in part of that weight."]}, "run_times": {"this_property": ["Our DFT code, r²SCAN single point with density of states (52 atoms, 4×4×4 k-mesh, 8×8×8 k-mesh for the density of states): 90 s on 16 vCPUs (AMD EPYC)."]}}